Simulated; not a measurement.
{"formula": "HfTi2V", "space_group": "P4/mmm", "property": "electric field gradients and quadrupole couplings", "method": {"name": "r²SCAN", "program": "dft", "known_error": "In our tests on 74 crystals, none a known magnet or with a U, 83 quadrupole couplings lay typically 10% from the measured ones, but small ones can be far off, and in four salts with nearly degenerate d orbitals Fe's Mössbauer splittings were mostly 1.6 to 3 times too large."}, "notes": ["The gradients are for atoms at rest. Vzz is the tensor's principal value of largest size. A coupling is the size of eQVzz/h, for the isotope's tabulated quadrupole moment Q (Stone, IAEA, INDC(NDS)-0833, 2021).", "Spin–orbit coupling is left out, which can move the gradients at and beside Hf. In our tests it moved some heavy elements' by next to nothing, and Bi's in Bi₂Se₃ by over half.", "The gradients are those of the magnetic state, whose order, uneven filling of the orbitals or slight distortion can give a site a gradient or an asymmetry that the structure's symmetry forbids. Where it makes a site's atoms differ, the largest is given. An NQR line leaves out the hyperfine field of that order, which would split it.", "The remaining notes are on the crystal's structure and ground state.", "r²SCAN can give a metal moments that are too large, or that the real one lacks, and can choose the wrong order."], "caution": "Some of these results are doubtful; see the notes after them.", "structure": {"cell": {"a": 3.179, "c": 7.13}, "sites": [["Hf", "1a", 0, 0, 0], ["Ti", "2h", 0.5, 0.5, 0.2773], ["V", "1b", 0, 0, 0.5]], "relaxed_in": "r²SCAN", "starting_structure": "a calculated one from the Alexandria database"}, "values": {"sites": {"Hf": {"Vzz_1e21_V_per_m2": -8.25, "asymmetry": 0.0, "isotope": "177Hf", "quadrupole_coupling_size_MHz": 672, "highest_NQR_line_MHz": 144}, "Ti": {"Vzz_1e21_V_per_m2": 1.0, "asymmetry": 0.0, "isotope": "49Ti", "quadrupole_coupling_size_MHz": 5.97, "highest_NQR_line_MHz": 1.28}, "V": {"Vzz_1e21_V_per_m2": 1.57, "asymmetry": 0.0, "Vzz_axis": "along c", "isotope": "51V", "quadrupole_coupling_size_MHz": 1.98, "highest_NQR_line_MHz": 0.424}}}, "ground_state": {"method": "r²SCAN", "program": "dft", "energy_above_hull_meV_per_atom": 43, "magnetic_order": "antiferromagnetic"}, "notes_on_the_results": {"notes": ["By Löwdin's projections, V's d orbitals hold 3.89 electrons, and dxy + dx²−y² − (dxz + dyz)/2 − dz² is −0.02, with z along the axis of Vzz. These counts move charge from anions to cations, so they compare only between sites with like neighbours, and to about 0.03 electron. A positive imbalance makes Vzz more positive, but uneven p orbitals, which aren't counted, often outweigh it.", "At Hf and Ti, a coarser mesh of k-points may change the gradient by up to a quarter, or by 0.04 × 10²¹ V/m² where it is small."]}, "run_times": {"this_property": ["r²SCAN single point with electric field gradients, 2 runs (8 atoms, spin-polarised): 17 s (1,200 k-points) and 37 s (2,592 k-points) on 16 vCPUs (AMD EPYC).", "r²SCAN single point (8 atoms, 2,048 k-points, spin-polarised): 30 s on 16 vCPUs (AMD EPYC).", "Together these used 22 vCPU-minutes."]}}